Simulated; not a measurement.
{"formula": "BaSiAs2", "space_group": "I-42d", "property": "lattice thermal conductivity", "of": {"temperature_K": 300}, "method": {"name": "the phonons' Boltzmann equation with three-phonon, four-phonon and isotope scattering, and wave-like tunnelling between branches, on forces from r²SCAN+rVV10", "program": "The DFT code, phono3py 4.13 and FourPhonon 1.3, with our own scripts for the force constants", "known_error": "In our test of r²SCAN near 300 K on 44 crystals that are bonded in three dimensions, it lay typically 13% above single crystals' measured values and 50% above polycrystals', and one in ten was off by a factor of 2."}, "notes": ["The crystal is taken as perfectly ordered, and any mixing of its elements on one kind of site, as in a solid solution, would usually lower the conductivity, and greatly if their masses differ widely.", "The conductivity is a mean over directions, for the perfect lattice as it is at 0 K, whether or not that survives to this temperature.", "The force constants were fitted to the forces in 140 randomly displaced supercells, with Born charges found by perturbation theory with r²SCAN.", "The strongest bonds set the cubic forces' share, which says little of a loosely held atom.", "The carriers' medians are weighted by the heat that each mode carries, and that of the free path needn't be the product of the other two. These medians follow whichever modes still carry the heat, so more scattering can raise them.", "Branches are counted from the lowest at each wavevector.", "The phonons' mesh has 1,458 wavevectors, and a listed mode's share of the heat is that of all its equivalent wavevectors together. The modes nearest Γ also stand for the longer waves that the mesh misses, so their shares, and those of the lowest frequencies, depend on the mesh.", "Tunnelling between branches is in the conductivity, and is left out of the shares of the heat and of the medians.", "Wavevectors q are in the reciprocal axes of the conventional cell."], "caution": "The crystal's structure or ground state is in some doubt; see the notes after the results.", "values": {"conductivity_W_per_m_K": 1.8, "conductivity_by_axis_W_per_m_K": {"a": 2.1, "b": 2.1, "c": 1.1}, "isotopically_pure_conductivity_W_per_m_K": 1.8, "conductivity_in_100_nm_grains_W_per_m_K": 1.3, "conductivity_by_axis_within_one_100_nm_grain_W_per_m_K": {"a": 1.6, "b": 1.6, "c": 0.85}, "frequency_below_which_heat_is_carried_in_100_nm_grains_cm-1": {"50%": 63, "90%": 155}, "percent_of_heat_by_the_lowest_three_branches_in_100_nm_grains": 50, "lattice_thermal_diffusivity_mm2_per_s": 1.2, "isochoric_heat_capacity_MJ_per_m3_K": 1.43, "heat_carriers": {"median_free_path_nm": 12, "median_speed_km_per_s": 2.0, "median_lifetime_ps": 7.6, "percent_of_heat_capacity_that_carries_half_the_heat": 1.7}, "frequency_below_which_heat_is_carried_cm-1": {"50%": 46, "90%": 142}, "percent_of_heat_by_frequency_cm-1": {"0 to 20": 12, "20 to 40": 33, "40 to 60": 15, "60 to 80": 11, "80 to 100": 5, "100 to 120": 7, "120 to 140": 6, "140 to 160": 3, "160 to 180": 3, "over 180": 5}, "percent_of_heat_by_branch": {"1": 15, "2": 19, "3": 26, "4": 1, "5": 4, "6": 6, "7 to 24": 29}, "modes_that_carry_the_most_heat": [{"branch": 3, "at": "q = (1/9, 0, 0)", "equivalent_wavevectors": 4, "frequency_cm-1": 24, "speed_km_per_s": 4.7, "lifetime_ps": 56, "percent_of_heat": 7.5}, {"branch": 3, "at": "q = (1/9, 0, 1/9)", "equivalent_wavevectors": 8, "frequency_cm-1": 29, "speed_km_per_s": 4.2, "lifetime_ps": 28, "percent_of_heat": 4.9}, {"branch": 3, "at": "q = (1/9, 1/9, 1/9)", "equivalent_wavevectors": 8, "frequency_cm-1": 38, "speed_km_per_s": 4.3, "lifetime_ps": 12, "percent_of_heat": 2.0}, {"branch": 1, "at": "q = (1/9, 0, 1/9)", "equivalent_wavevectors": 8, "frequency_cm-1": 15, "speed_km_per_s": 2.1, "lifetime_ps": 41, "percent_of_heat": 1.9}, {"branch": 3, "at": "q = (0, 0, 1/9)", "equivalent_wavevectors": 2, "frequency_cm-1": 16, "speed_km_per_s": 3.3, "lifetime_ps": 54, "percent_of_heat": 1.6}, {"branch": 2, "at": "q = (1/9, 1/9, 0)", "equivalent_wavevectors": 4, "frequency_cm-1": 17, "speed_km_per_s": 2.4, "lifetime_ps": 54, "percent_of_heat": 1.5}, {"branch": 3, "at": "q = (1/9, 1/9, 0)", "equivalent_wavevectors": 4, "frequency_cm-1": 33, "speed_km_per_s": 4.5, "lifetime_ps": 14, "percent_of_heat": 1.4}, {"branch": 1, "at": "q = (1/9, 0, 0)", "equivalent_wavevectors": 4, "frequency_cm-1": 11, "speed_km_per_s": 2.2, "lifetime_ps": 46, "percent_of_heat": 1.4}], "heat_capacity_weighted_anharmonic_linewidth_percent_of_frequency": 1.8, "cubic_forces_at_classical_thermal_displacements_percent_of_harmonic": 19, "four_phonon_percent_of_heat_carrying_phonons_scattering": 10, "tunnelling_percent_of_conductivity": 6}, "structure": {"cell": {"a": 7.331, "c": 7.954}, "sites": [["Ba", "4a", 0, 0, 0], ["Si", "4b", 0, 0, 0.5], ["As", "8d", 0.3483, 0.25, 0.125]], "relaxed_in": "r²SCAN+rVV10", "starting_structure": "a calculated one from the Alexandria database"}, "ground_state": {"method": "r²SCAN+rVV10", "program": "dft", "energy_above_hull_meV_per_atom": 23, "magnetic_order": "none"}, "notes_on_the_results": {"notes": ["The conductivity would be 11% higher without four-phonon scattering, and unchanged in the relaxation-time approximation.", "Our own correction for the longest sound waves, which phono3py's mesh samples poorly, gives 10% of the conductivity.", "The grains' walls are taken to scatter every phonon. The conductivity in grains includes 0.11 W/(m K) of tunnelling, which was calculated again with the walls' scattering added to the modes' widths. The values by axis within one grain include tunnelling.", "Tunnelling isn't calculated again for the mean values without four-phonon scattering and with one isotope of each element, but is held at 0.10 W/(m K).", "By the fitted force constants, the lowest optical mode at Γ is 68 cm⁻¹, with 61% of its kinetic energy on As and 38% on Ba; and the lowest mode of the waves that double the cell, at the zone-boundary point q = (0, 0, 1), is 37 cm⁻¹, with 56% of its kinetic energy on As and 41% on Ba. Under 40 cm⁻¹ the fit can be off by tens of cm⁻¹, and can hide a weak instability. A mode can be low because its atoms are heavy, so these shares needn't show which atom is held most loosely.", "A separate calculation of its harmonic spectrum, by frozen waves, found no imaginary mode at its own wavevectors.", "The remaining notes are on the crystal's structure and ground state.", "The crystal lies 23 meV per atom above another structure of this formula, one from Alexandria in space group C2/c.", "At its size, the gap in r²SCAN+rVV10 is typically 20 to 40% too narrow, by our tests, and can be under half the real one."]}, "run_times": {"this_property": ["Drawing of randomly displaced supercells: 1 s on 4 vCPUs (Intel Xeon).", "r²SCAN+rVV10 single point, 110 runs: from 5 s (32 atoms, 2×2×2 k-mesh) to 26 s (40 atoms, 9 k-points) on 16 vCPUs, summing to 24 min.", "r²SCAN+rVV10 single point, 34 runs (24 atoms): from 16 s (9 k-points) to 64 s (12 k-points) on 4 vCPUs (Intel Xeon), summing to 20 min.", "r²SCAN DFPT permittivity and Born charges with their ground state (8 atoms, 192 k-points, further k-points of its own for the field's response): 82 s on 16 vCPUs (Intel Xeon).", "phono3py and FourPhonon, phonon Boltzmann transport with three-phonon scattering and randomly sampled four-phonon processes, after a fit of force constants to given forces (8 atoms, 1,458 three-phonon q-points): 4.8 min on 16 vCPUs (AMD EPYC).", "Together these used 9.5 vCPU-hours."]}}